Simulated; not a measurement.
{"formula": "Cs3Tl2Cl9", "space_group": "R-3c", "property": "band gap", "method": {"name": "HSE06, without phonons or spin–orbit coupling, but for the values that name the coupling", "program": "dft", "known_error": "In our tests on 150 semiconductors to which it gave 1 to 4 eV, HSE06 missed the measured gap by 0.3 eV on average, and was up to about 1 eV too narrow in ionic ones."}, "notes": ["The change that spin–orbit coupling makes to the gap is from HSE06 made self-consistent with it.", "Coordinates of k are in the reciprocal axes of the conventional cell."], "values": {"band_gap_eV": 3.38, "gap_type": "indirect, but nearly direct", "valence_top_at": "zone-boundary point k = (0, 0.5, 1)", "conduction_bottom_at": "Γ", "least_direct_gap_eV": 3.4, "least_direct_gap_at": "Γ", "band_gap_with_spin_orbit_eV": 3.38, "gap_type_with_spin_orbit": "direct, or nearly so", "least_direct_gap_with_spin_orbit_eV": 3.38}, "structure": {"cell": {"a": 12.75, "c": 18.102}, "sites": [["Cs", "18e", 0.3384, 0, 0.25], ["Tl", "12c", 0, 0, 0.1474], ["Cl", "18e", 0.8422, 0, 0.25], ["Cl", "36f", 0.0036, 0.1783, 0.4134]], "relaxed_in": "r²SCAN+rVV10", "starting_structure": "a measured one from the Crystallography Open Database"}, "ground_state": {"method": "r²SCAN+rVV10", "program": "dft", "energy_above_hull_meV_per_atom": 0, "band_gap_eV": 2.57, "band_gap_with_spin_orbit_eV": 2.58, "magnetic_order": "none"}, "run_times": {"this_property": ["HSE06 single point with band energies (28 atoms, 3×3×3 k-mesh, bands at 4 k-points): 51 s on 32 vCPUs (AMD EPYC).", "HSE06 single point with band energies (28 atoms, 9 k-points, bands at 1 k-point): 44 s on 16 vCPUs (AMD EPYC).", "HSE06+SOC single point with band energies (28 atoms, 9 k-points, bands at 1 k-point): 9.7 min on 8 vCPUs (AMD EPYC).", "Together these used 1.9 vCPU-hours."]}}